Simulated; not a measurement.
{"formula": "Sc3Sb2P", "space_group": "Fddd", "property": "Bader charges", "method": {"name": "r²SCAN, with Bader's analysis of the density", "program": "our DFT code", "known_error": "In our tests on over 100 crystals, our DFT code's and VASP's mean charges of an element differed by 0.01 e in the median, and by about 0.3 e at most, in perchlorates, where our DFT code's match a calculation with all the electrons."}, "notes": ["A Bader charge is not an oxidation state: in a salt it's usually smaller, and in an alloy it also counts how the atoms share the space.", "Our own script averages the atoms' charges, and gives any maximum of the density on a bond between two like atoms of a non-metal or metalloid to those atoms.", "Electrons between the atoms, as in an electride, count as an atom's unless the density has a maximum there.", "The values leave out spin–orbit coupling."], "structure": {"origin_choice": 2, "cell": {"a": 8.078, "b": 11.402, "c": 24.028}, "sites": [["Sc", "16e", 0.3503, 0.125, 0.125], ["Sc", "32h", 0.1143, 0.3651, 0.2128], ["Sb", "16g", 0.125, 0.125, 0.3773], ["Sb", "16g", 0.125, 0.125, 0.5446], ["P", "16g", 0.125, 0.125, 0.0415]], "relaxed_in": "r²SCAN", "starting_structure": "a calculated one from the Alexandria database"}, "values": {"mean_charges_e": {"Sc": 1.62, "Sb": -1.52, "P": -1.83}, "mean_basin_volumes_Å3": {"Sc": 11.7, "Sb": 36.5, "P": 30.2}}, "ground_state": {"method": "r²SCAN", "program": "our DFT code", "energy_above_hull_meV_per_atom": 40, "magnetic_order": "none"}, "run_times": {"this_property": ["Our DFT code, r²SCAN single point with Bader charges (24 atoms, 144 k-points): 43 s on 16 vCPUs (Intel Xeon)."]}}